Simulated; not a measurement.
{"formula": "MgSn2Bi", "space_group": "P2_1/m", "property": "plasma frequency and Fermi velocity", "method": {"name": "r²SCAN+rVV10", "program": "The DFT code and BoltzTraP2 26.3.1", "known_error": "In our tests on 28 metals, its plasma frequencies missed the measured ones by 13% in the median and were mostly too high, most of all in the magnets Fe and FeSn, at 1.7 and 2.6 times the measured."}, "notes": ["BoltzTraP2 interpolated the bands from 1936 irreducible k-points. The sums over the Fermi surface are at 300 K, without spin–orbit coupling. The plasma frequency is Drude's, unscreened. All electrons are taken to have one mean free path λ, which isn't calculated. Correlations that make electrons heavier are left out."], "structure": {"cell": {"a": 4.511, "b": 4.269, "c": 11.276, "beta": 90.48}, "sites": [["Mg", "2e", 0.1027, 0.25, 0.3735], ["Sn", "2e", 0.1002, 0.25, 0.8666], ["Sn", "2e", 0.3905, 0.25, 0.1132], ["Bi", "2e", 0.386, 0.25, 0.6245]], "relaxed_in": "r²SCAN+rVV10", "starting_structure": "a calculated one from the Alexandria database"}, "values": {"plasma_frequency_eV": 5.39, "rms_fermi_velocity_1e5_m_per_s": 9.48, "resistivity_times_mean_free_path_1e-16_ohm_m2": 17.2, "lowest_plasma_frequency_eV": 3.65, "highest_plasma_frequency_eV": 6.73, "resistivity_times_mean_free_path_along_best_axis_1e-16_ohm_m2": 11.6, "resistivity_times_mean_free_path_along_worst_axis_1e-16_ohm_m2": 30.7}, "ground_state": {"method": "r²SCAN+rVV10", "program": "dft", "energy_above_hull_meV_per_atom": 110, "magnetic_order": "none"}, "notes_on_the_results": {"notes": ["The plasma frequency is 6.73 eV along b, 5.33 at 9° from a and 3.65 at 9° from the normal to the ab plane, with a root mean square of 5.39. On their own k-mesh, these sums have 0.34 states per eV and atom at the Fermi level.", "The resistivity times λ is 11.6 × 10⁻¹⁶ Ω m² along b, 18.0 at 12° from a and 30.7 at 12° from the normal to the ab plane, with a harmonic mean of 17.2."]}, "run_times": {"this_property": ["r²SCAN+rVV10 single point with band energies, 7 runs (8 atoms, 200 k-points): from 9 s (bands at 99 k-points) to 39 s (bands at 1,936 k-points) on 16 vCPUs (AMD EPYC), summing to 2.2 min.", "BoltzTraP2, band interpolation and Boltzmann transport, 4 runs (8 atoms, 7 bands): from 11 s (270 irreducible k-points) to 28 s (1,936 irreducible k-points) on 4 vCPUs (AMD EPYC), summing to 64 s.", "Together these used 39 vCPU-minutes."]}}